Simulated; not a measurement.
{"formula": "Ba6UO8", "space_group": "Fm-3m", "property": "Bader charges", "method": {"name": "r²SCAN+U (U = 1 eV on uranium), with Bader's analysis of the density", "program": "our DFT code", "known_error": "In our tests on over 100 crystals, our DFT code's and VASP's mean charges of an element differed by 0.01 e in the median, and by about 0.3 e at most, in perchlorates, where our DFT code's match a calculation with all the electrons."}, "notes": ["Sites are numbered by element in the order of the structure's list, and are given only where an element's atoms differ by 0.05 e or more.", "A Bader charge is not an oxidation state: in a salt it's usually smaller, and in an alloy it also counts how the atoms share the space.", "Our own script averages the atoms' charges, and gives any maximum of the density on a bond between two like atoms of a non-metal or metalloid to those atoms.", "Electrons between the atoms, as in an electride, count as an atom's unless the density has a maximum there.", "The values leave out spin–orbit coupling.", "The remaining notes are on the crystal's structure and ground state.", "The ground state's moments on uranium are the spins alone, without the orbital moments that spin–orbit coupling brings. The real moments on uranium, and their order, may be quite different, or they may vanish.", "r²SCAN+U can choose the wrong magnetic order, or give one to a crystal that really has none."], "caution": "The crystal's structure or ground state is in some doubt; see the notes after the results.", "structure": {"cell": {"a": 10.952}, "sites": [["Ba", "24d", 0, 0.25, 0.25], ["U", "4a", 0, 0, 0], ["O", "8c", 0.25, 0.25, 0.25], ["O", "24e", 0.1986, 0, 0]], "relaxed_in": "r²SCAN+U (U = 1 eV on uranium)", "starting_structure": "a guess, made by putting other elements into another crystal's structure, and relaxing or resizing it with learned potentials"}, "values": {"mean_charges_e": {"Ba": 1.47, "U": 2.66, "O": -1.43}, "charges_of_unlike_sites_e": {"O1": -1.49, "O2": -1.41}, "mean_basin_volumes_Å3": {"Ba": 27.0, "U": 15.5, "O": 18.4}, "electrons_outside_the_atoms_per_formula_unit": 0.06}, "ground_state": {"method": "r²SCAN+U", "program": "our DFT code", "energy_above_hull_meV_per_atom": 17, "magnetic_order": "ferromagnetic"}, "notes_on_the_results": {"notes": ["The density has maxima away from the nuclei, whose 0.06 electrons per formula unit belong to no atom.", "The remaining notes are on the crystal's structure and ground state.", "The crystal comes out as a metal with its U, which suits insulators: a U favours moments, and an order of charges or orbitals that would open a gap can be missed."]}, "run_times": {"this_property": ["Our DFT code, r²SCAN+U single point with Bader charges (15 atoms, 432 k-points, spin-polarised): 17 s on 16 vCPUs (Intel Xeon)."]}}